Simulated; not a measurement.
{"formula": "La2CoRhSi4", "space_group": "Amm2", "property": "plasma frequency and Fermi velocity", "method": {"name": "r²SCAN", "program": "The DFT code and BoltzTraP2 26.3.1", "known_error": "In our tests on 28 metals, its plasma frequencies missed the measured ones by 13% in the median and were mostly too high, most of all in the magnets Fe and FeSn, at 1.7 and 2.6 times the measured."}, "notes": ["BoltzTraP2 interpolated the bands from 4184 irreducible k-points. The sums over the Fermi surface are at 300 K, without spin–orbit coupling. The plasma frequency is Drude's, unscreened. All electrons are taken to have one mean free path λ, which isn't calculated. Correlations that make electrons heavier are left out.", "These are the figures of the magnetic order that is given, and can change much with that order.", "The remaining notes are on the crystal's structure and ground state.", "r²SCAN puts the magnetic metals Cr, Fe and Co too low in energy beside many of their compounds, so one that has been made can seem unstable, most of all where that element is among its competing phases.", "r²SCAN can give a metal moments that are too large, or that the real one lacks, and can choose the wrong order."], "values": {"plasma_frequency_eV": 2.8, "rms_fermi_velocity_1e5_m_per_s": 3.32, "resistivity_times_mean_free_path_1e-16_ohm_m2": 23.7, "lowest_plasma_frequency_eV": 2.4, "highest_plasma_frequency_eV": 3.03, "resistivity_times_mean_free_path_along_best_axis_1e-16_ohm_m2": 21.6, "resistivity_times_mean_free_path_along_worst_axis_1e-16_ohm_m2": 29.2}, "structure": {"cell": {"a": 4.102, "b": 4.24, "c": 17.115}, "sites": [["La", "2a", 0, 0, 0], ["La", "2b", 0.5, 0, 0.2091], ["Co", "2a", 0, 0, 0.3544], ["Rh", "2b", 0.5, 0, 0.8549], ["Si", "2a", 0, 0, 0.6416], ["Si", "2a", 0, 0, 0.7887], ["Si", "2b", 0.5, 0, 0.4198], ["Si", "2b", 0.5, 0, 0.5671]], "relaxed_in": "r²SCAN", "starting_structure": "a calculated one from the Open Quantum Materials Database"}, "ground_state": {"method": "r²SCAN", "program": "dft", "energy_above_hull_meV_per_atom": 21, "magnetic_order": "antiferromagnetic"}, "notes_on_the_results": {"notes": ["The plasma frequency is 3.03 eV along c, 2.92 along a and 2.40 along b, with a root mean square of 2.80. On their own k-mesh, these sums have 0.50 states per eV and atom at the Fermi level.", "The resistivity times λ is 21.6 × 10⁻¹⁶ Ω m² along a, 21.8 along c and 29.2 along b, with a harmonic mean of 23.7."]}, "run_times": {"this_property": ["r²SCAN single point with band energies, 18 runs (16 atoms, 288 k-points, spin-polarised): from 82 s (bands at 88 k-points) to 3.1 min (bands at 320 k-points) on 16 vCPUs (AMD EPYC), summing to 39 min.", "BoltzTraP2, band interpolation and Boltzmann transport, 4 runs (16 atoms, 14 bands): from 4 s (88 irreducible k-points) to 12 s (1,514 irreducible k-points) on 4 vCPUs (Intel Xeon), summing to 25 s.", "BoltzTraP2, band interpolation and Boltzmann transport (16 atoms, 14 bands, 4,184 irreducible k-points): 39 s on 32 vCPUs (AMD EPYC).", "Together these used 11 vCPU-hours."]}}